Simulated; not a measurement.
{"formula": "BaMg2InGa", "space_group": "I4mm", "property": "surface energy and work function", "of": {"face": "(1 0 1)", "terminations": ["half a plane of Ba, with Mg at 1.07 Å beneath it as cut", "half a plane of Ba, with Mg at 1.16 Å beneath it as cut"]}, "method": {"name": "r²SCAN on a slab", "program": "dft", "known_error": "In our r²SCAN tests, work functions were 0.2 eV too low on average and up to 0.7 (37 faces of 16 crystals), and five elements' mean surface energies within 21% of measurement; compounds' are untested."}, "notes": ["The surface stress is rough: in our test on one face of a metal, it went from 0.8 to 1.9 N/m with the mesh and the thickness.", "The cut leaves half of one plane on each side, and a face that ends in a whole plane can have very different values.", "The cut breaks 12.8 Ba–Mg (3.76 to 3.96 Å), 6.4 Ba–Ga (3.66 Å), 6.4 Ba–In (3.66 Å), 6.4 Mg–Mg (3.39 Å), 3.2 Mg–Ga (2.84 Å) and 3.2 Mg–In (2.99 Å) bonds per nm², for the two new faces together.", "The slab's two sides differ, so its energy and stress are their means, and any pair of numbers is in the order of the terminations.", "The slab is bare and stoichiometric. A learned potential (PET-OMat) chose its cut and starting positions, from which r²SCAN relaxed it, with its middle held. A reconstruction may have been missed, and no other thickness was tried."], "structure": {"cell": {"a": 4.798, "c": 12.089}, "sites": [["Ba", "2a", 0, 0, 0], ["Mg", "4b", 0, 0.5, 0.2392], ["In", "2a", 0, 0, 0.387], ["Ga", "2a", 0, 0, 0.6139]], "relaxed_in": "r²SCAN", "starting_structure": "a calculated one from the Open Quantum Materials Database", "slab": {"atoms": 40, "thickness_A": 17.8, "surface_cell": {"a": 6.93, "b": 9.6, "gamma": 69.8}}}, "values": {"mean_surface_energy_J_per_m2": 0.81, "work_function_eV": [2.56, 2.47], "mean_tensile_surface_stress_averaged_over_directions_N_per_m": 0.4, "outer_atoms_move_out_from_slab_middle_A": [{"Ba": -0.2}, {"Ba": -0.16}]}, "ground_state": {"method": "r²SCAN", "program": "dft", "energy_above_hull_meV_per_atom": 3, "magnetic_order": "none"}, "notes_on_the_results": {"notes": ["Another cut of this face gives 0.83 J/m², as the mean of its two sides."]}, "run_times": {"this_property": ["The learned potential PET-OMat, first guess at the structure, which DFT may not use (5 atoms): 11 s on 4 vCPUs (AMD EPYC).", "The learned potential PET-OMat, screening and relaxations of candidate slabs, 3 runs (at most 112 atoms): from 36 s (1 face) to 3.5 min (12 faces) on 16 vCPUs (AMD EPYC), summing to 5.0 min.", "r²SCAN relaxation in a fixed cell, 5 runs (cell with vacuum): from 16 s (15 atoms, 64 k-points, 4 steps) to 82 s (25 atoms, 32 k-points, 4 steps) on 16 vCPUs, summing to 4.7 min.", "r²SCAN single point, 7 runs: from 16 s (15 atoms, 144 k-points, cell with vacuum) to 87 s (40 atoms, 48 k-points, cell with vacuum) on 16 vCPUs (AMD EPYC), summing to 5.5 min.", "r²SCAN single point, 3 runs (5 atoms): from 1.7 min to 3.0 min (both of those: 1,584 k-points) on 4 vCPUs (Intel Xeon), summing to 7.1 min.", "Together these used 4.5 vCPU-hours.", "These runs were for 5 cuts of its faces together."]}}